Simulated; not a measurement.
{"film": "RuSi", "face": "CsCl-type RuSi(110)", "precursor": "RuH2(PF3)4", "co_reactants": ["SiH2Cl2"], "about": "A calculated cycle of thermal atomic layer deposition (ALD), in growth on one face of the film itself, so it says nothing of nucleation on another material. Its values are calculated, and use a measurement only where they say so. The precursor and the process may never have been tried, and volatility wasn't calculated. * marks an adsorbed species, (g) a gas and (s) a solid. Formulas show which atoms are joined, and no multiple bonds.", "caveat": "In rev-vdW-DF2's tests of this slab with Cl, CO and an adatom, a finer k-mesh than the energies' moved an energy of adsorption by up to 0.03 eV (1.5%), a wider cell (where the site was the same) by 0.02 eV (1.1%), and more held layers by 0.04 eV (2.2%), where the percentages are of those energies' mean size. The film is taken to be this form of the crystal, though it may grow in another, or be amorphous.", "series": ["Thermal ALD on CsCl-type RuSi(110) with SiH2Cl2, in which the metal's precursor changes", "Thermal ALD on CsCl-type RuSi(110) from RuH2(PF3)4, in which the co-reactant changes", "Thermal ALD from RuH2(PF3)4 and SiH2Cl2, in which the film or its face changes"], "conditions": "RuH2(PF3)4 at 10 Pa for 2 s, then SiH2Cl2 at 100 Pa for 10 s, each followed by 5 s in vacuum.", "method": {"slab": "The slab was cut from the crystal at rev-vdW-DF2's lattice (a = 2.931 Å), and is 6.3 Å thick, with its lowest 50% of atoms held and Ru and Si outermost. In rev-vdW-DF2 it had the lowest surface energy of 8 endings of 5 low-index faces that aren't polar, each in its smallest cell, at chemical potentials midway between those of the film's equilibria with its two neighbouring solids.", "dft": "Plane-wave PAW DFT in our DFT code. Each adsorbed fragment and each step was calculated alone on a slab about 11 to 14 Å wide. Learned potentials proposed poses and paths, and rev-vdW-DF2 gave the structures and the adsorbates' harmonic vibrations. r²SCAN+rVV10, optB88-vdW and RPBE are single points on those. optB88-vdW is close kin to rev-vdW-DF2, so their agreement shows little. RPBE has no dispersion, and can leave a molecule unbound on those structures, which acts as a false barrier to its landing, so its kinetics means little for bulky precursors.", "network": "The steps were listed by rule: the loss of each ligand, the scissions of small fragments, chosen transfers of H and of ligands, and the ways to volatile products. A step outside that list may be faster. A metal complex or silane that any of our cycles doses is taken only in the pose in which it lands, even where a step makes it on the face. Some have a form that is lower by 0.2 to about 2 eV, so such a step can be far too slow.", "rates": "Harmonic transition-state theory, on the adsorbates' own modes less a saddle's lowest, with those under 50 cm⁻¹ raised to that, and ideal gases with their full entropy. There's no tunnelling, and equivalent paths count once. Diffusion and a molecule's landing in its adsorbed state are assumed to have no barrier. An atom joins or leaves a solid, with no barrier, as a bare adatom. On a flat face a lone one usually lies well above the solid, so the last ligand may leave more easily at a real step or island. A metal atom can also do so with one of the face's O, as at a kink, and in a further run with one halogen. Either can give etching, which may or may not be real. Where DFT's layers of a compound film's own elements, or of Al or Zn, gather into islands, atoms also pass straight between those and the solids, which can speed etching as well as growth, though a step's values are a lone adatom's. Other atoms first have to leave theirs.", "simulation": "Our own mean-field rate equations, with 15 sites a nm² and nothing fitted to measurements, ran from the clean face for up to 100 cycles. Residues can go on building up for thousands, so even a growth that isn't marked as still changing may later fall, or stop. By-products never return, one with a metal, Si or B but no C or H leaves no faster than its vapour pressure in that functional allows (where it isn't also a reactant, and the calculated solids and 100 Pa of O2 can make it up; RPBE's is often many powers of ten above the others', and can give false etching), and the face keeps its structure. In a cycle, residues stay on top and block the face, and a solid that their chemical potentials favour is only noted. The precursor was also run by itself, on the steps that all its cycles on this face share, and once more with its metal's carbides, nitrides, oxides and phosphides free to grow and one atomic layer of the film within reach. Any carbon of its own can also become graphite, with no barrier, in a third such run, and in no other. In those three its own O, and its N except on a nitride, are crowded as its other fragments are. No other solid has a surface of its own, so the model can miss the growth of an oxide that ends a real window. The cycles ended sooner only where they repeated exactly, or were very slow to integrate. Any others are marked as still changing if their deposit varied by over 5% plus 0.005 atoms a nm² in the last 30, unless they swing. A swing's mean can depend on the time steps. The metal and each calculated compound of the film's two elements can grow, with no barrier to nucleation or to mixing, though a bare metal atom reaches a compound only through its pure solid, and one atomic layer of the earlier film can react in each cycle, or in the whole of a reactant's run by itself. Many windows rest on that depth. Si or B that nothing takes up stays adsorbed, so its dose limits itself by assumption. Bare foreign adatoms that are under 1e-20 a site name no solid, unless the face also holds islands of them, or bare carbon chains. A gas whose solids weren't calculated is assumed to have another halide's vapour pressure: RuCl3 takes RuI3's and RuF3 takes RhF3's. In rev-vdW-DF2 at 300 °C, 37 pairs of one metal's like chlorides, bromides and iodides, of which at least one was under 100 Pa, differed by a mean 0.8 powers of ten (6% of the free energy of vaporisation), and Mo's and Rh's fluorides by up to 4.", "crowding": "A fragment's binding weakens as in DFT's layers of it, or of one with the same two or more atoms other than H, and steeply beyond the densest, which a small cell can make too sharp for a large ligand. Any other, and NH3, is raised by the layer's spreading pressure times its van der Waals footprint, and if it's volatile by at most its binding. Any attraction in DFT's layers is left out, unless single atoms gather into islands. A gas with a calculated vapour pressure counts as volatile above 1e-4 Pa, a sharp switch that can itself start or stop the growth. Only this cycle's own layers lend their curves, so another cycle on this face may crowd the same fragment differently. A molecule that may lie on top of the layer takes almost no room, so one that evaporates slowly can pile up past a layer. A metal complex's saddle is raised as its reactants are, and any other by the mean of its two sides. There are no hydrogen bonds between unlike species, so NH3 and H2O are hindered too much. In 5678 of our rev-vdW-DF2 calculations of a fragment or a saddle in a layer of another, made after this rule was chosen, the mean rise was 0.52 eV, and 0.80 eV by this rule, whose mean error was 0.50 eV (77% of the rises' mean size). 40% of those layers were of O, CO, Cl or F, and 75% on pure metals. A full layer can jam, since a step's products need their whole size in it, which can give a false lack of growth. Growth can be very sensitive to those sizes: making one residue 7% smaller cut one cycle's a hundredfold, and giving fragments that differ only in H their own sizes, in place of one, moved some onsets by over 200 K, in several functionals alike. The model also assumes that H crowds only H, that bare metal atoms crowd only each other, that a co-reactant's own O, N, halogen, Si, B, Al or Zn species crowd only each other (but for O beside a halide or oxide precursor), and that all the rest crowd each other. In DFT's layers those groups do crowd each other. The assumption stands in for a real layer's defects and for reactions on top of it, so the groups' amounts can add up to more than a real face holds. One further run has a single group."}, "checks_against_measurements": ["This model missed our pass mark against published processes (70% of each outcome right, and temperatures within 50 K, better than guessing their median and 75% in order). So did an earlier version, whose cases guided its changes. It ran at its own doses, on flat faces, and is fitted to no case, but wasn't built blind to any. Growth counted, self-limited or not, at any temperature that the paper tried, unless one foreign solid stayed favoured. The figures are rev-vdW-DF2's. Its new cases are too few for a pass. Of 6 processes that grew the metal, it grew it in 3, but all of those are just old cases with one more dose. In 6 that grew an oxide or a nitride, it grew no metal, but nothing else either. For 7 precursors, its temperatures of decomposition were a mean 219 K from the published ones (42% of the absolute temperature; +162 K with its sign), or 120 K (23%; +40 K) if their carbon can become graphite, against 85 K for guessing their median. Many of the published ones are only upper bounds, and one is disputed. On the old cases, which are no test of the changes, it grew the metal in 19 of the 24 that did (RPBE in 4, and rev-vdW-DF2 in 2 if every adsorbate crowds every other), and wrongly in 3 of the 11 that didn't. It was off by 78 K (16%; +58 K) in 18 lowest reported temperatures of growth, against 47 K for guessing, and by 267 K (50%; +255 K) in 8 of decomposition, or 126 K (24%; +37 K) with graphite, against 86 K. Temperatures outside 50 to 650 °C count as those ends, and without graphite 9 of the 15 precursors didn't decompose below 650 °C. Most of the processes that grew the metal burn the ligands of Ru, Rh or Ir, and none confirms the model's growth from a chloride, or of a silicide or an aluminide.", "Against the tabulated enthalpies of 26 whole reactions of 12 precursors (halides, carbonyls and RuO₄), for each molecule of precursor, the mean absolute error was 1.57 eV (47% of the mean size) in rev-vdW-DF2, 1.59 (47%) in r²SCAN+rVV10, 1.94 (57%) in optB88-vdW and 1.76 (52%) in RPBE. Every one was too far uphill in every method, so the methods' spread doesn't show this error. VASP repeated three of them in all but RPBE, and was a further 0.05 to 0.36 eV uphill (2% to 13% of the error). In rev-vdW-DF2, 93 differences between them of over 0.3 eV (5.1 on average) were 15% off, and 95% had the right sign. So rev-vdW-DF2 missed our pass mark (0.5 eV and 15%). For 3 that burn two precursors' ligands, the mean absolute error was 5.53 eV (8.9% of the mean size) in rev-vdW-DF2, 4.46 (7.1%) in r²SCAN+rVV10, 5.67 (9.1%) in optB88-vdW and 4.88 (7.8%) in RPBE. So rev-vdW-DF2 missed our pass mark (the same).", "Against 15 barriers of small molecules on Ru, Rh, Ir and NiAl, derived from measurements (three are those of functionals that match molecular beams, one of them RPBE), the mean absolute error was 0.41 eV (46% of the mean size) in rev-vdW-DF2, 0.50 (55%) in r²SCAN+rVV10, 0.35 (39%) in optB88-vdW and 0.16 (18%) in RPBE. On average rev-vdW-DF2 put the 7 from the gas 0.56 eV (77%) too low, the 5 splittings on the surface 0.29 eV (31%) too low and the 3 recombinations 0.28 eV (22%) too high. In rev-vdW-DF2, 29 differences between them of over 0.2 eV (0.87 on average) were 58% off, and 86% had the right sign. So rev-vdW-DF2 missed our pass mark (0.2 eV and 25%, with differences under 50% off and 85% right in sign). RPBE met it. Trends between faces are barely tested. No measured case had a halogen, a precursor or a large ligand, or was on Mo or a silicide.", "Against 9 binding energies of H, O and small molecules on Ru, Rh and Ir, derived from measurements, the mean absolute error was 0.33 eV (29% of the mean size) in rev-vdW-DF2, 0.49 (43%) in r²SCAN+rVV10, 0.33 (29%) in optB88-vdW and 0.29 (25%) in RPBE. In rev-vdW-DF2, all of them were too strong. RPBE's error is mostly that of NH₃ and two alkanes, which it binds too weakly or not at all. In rev-vdW-DF2, 7 differences between them of over 0.2 eV (0.61 on average) were 25% off, and 100% had the right sign. So rev-vdW-DF2 missed our pass mark (0.2 eV and 25%, with differences under 50% off and 85% right in sign). Trends between faces are barely tested. No measured case had a halogen, a precursor or a large ligand, or was on Mo or a compound."], "this_network": {"fragments": 67, "steps": {"with a saddle": 81, "with no saddle on their lowest proposed path": 3, "with an estimated top": 6, "dropped, since a fragment of theirs falls apart by itself": 2}, "layers": 11}, "how_steps_are_given": "Each functional's list is the reaction energy and the barrier (electronic, in eV), and log10 of the rate constant per second at 200, 300 and 400 °C. All are for the bare face, and count from reactants that lie apart, so crowding changes them. A rate is the constant times each reactant's coverage, and a landing's is for one site at its dose's pressure. The bonds and the prefactor are rev-vdW-DF2's, and the prefactor goes with the electronic barrier at 300 °C. The lists of fastest steps rank only scissions, chosen transfers and desorption, and not additions or most other reverse steps, which may be faster.", "cycle": {"simulation": "rev-vdW-DF2's at 125 °C", "outcome": "self-limited growth, off the film's composition", "its last cycle's balance for each Ru atom, to two figures, without traces but with side reactions, which an endless supply of gas can make huge": "RuH2(PF3)4(g) + 35000 SiH2Cl2(g) → 0.5 Ru2Si3(s) + 3.3 SiHCl3(g) + 4 PF3(g) + 35000 SiCl2(g) + 0.19 SiH3Cl(g) + 35000 H2(g)", "doubt": "For its gases to leave at 125 °C, the model's crowding has to weaken their binding: SiCl2's by at least 1.0 eV. On a real face they may stay, or react in another way.", "route": "One closed route along that cycle's net flows, for one unit of Ru2Si3. Others run beside it, so its net reaction needn't be the balance.", "net": {"reaction": "2 RuH2(PF3)4(g) + 9 SiH2Cl2(g) → Ru2Si3(s) + 6 SiHCl3(g) + 8 PF3(g) + 8 H2(g)", "electronic energy, and free energy at 200, 300 and 400 °C with each gas at 1 bar, in eV": {"rev-vdW-DF2": [0.45, -7.16, -8.57, -9.97], "r²SCAN+rVV10": [2.45, -5.16, -6.57, -7.97], "optB88-vdW": [0.92, -6.68, -8.09, -9.5], "RPBE": [0.32, -7.29, -8.7, -10.11]}, "agreement": "The functionals agree on the sign at 300 °C, where they differ by up to 2.13 eV, or 27% of its mean size.", "by_other_methods": {"about": "Enthalpy at 298 K, partly from measurement. The gases and the solid's free atoms are in each method, in Gaussians, with rev-vdW-DF2's vibrations. The atoms condense by their elements' measured enthalpies of sublimation (CRC Handbook, 2000), and a compound forms from its elements in rev-vdW-DF2. It has no spin–orbit coupling, whose lowering of a heavy atom would put deposition further downhill. No rate or simulation uses it. Against the tabulated enthalpies of 12 reductions of gaseous halides and oxides by H₂, the mean absolute error was 0.46 eV (20% of the mean size) in ωB97M-V, 0.55 (23%) in ωB97M(2) and 0.35 (15%) in CCSD(T). So ωB97M-V missed our pass mark (0.5 eV and 15%). On the 26 reactions by which the slabs' methods were checked, the mean absolute error was 0.72 eV (21% of the mean size) in ωB97M-V, 0.85 (25%) in ωB97M(2) and 0.32 (9.4%) in CCSD(T). On the 3 that burn ligands, the mean absolute error was 1.68 eV (2.7% of the mean size) in ωB97M-V, 1.68 (2.7%) in ωB97M(2) and 0.32 (2.1%) in CCSD(T) (on the 1 that gave a value). No scored case had Rh or Ir.", "enthalpy_at_25_°C_eV": {"CCSD(T)": 0.52, "ωB97M-V": 0.1, "ωB97M(2)": 1.33}}}, "doses": [{"dose": "RuH2(PF3)4", "sum": "2 RuH2(PF3)4(g) → 2 Ru(PF3)2* + 4 PF3(g) + 2 H2(g)", "steps": [{"step": "RuH2(PF3)4(g) → RuH2(PF3)4*", "times": "2", "rev-vdW-DF2": [-0.84, 0.0, 3.6, 3.5, 3.5], "r²SCAN+rVV10": [-1.14, 0.0, 3.6, 3.5, 3.5], "optB88-vdW": [-0.97, 0.0, 3.6, 3.5, 3.5], "RPBE": [0.96, 0.96, -12.5, -10.6, -9.2]}, {"step": "RuH2(PF3)4* → RuH2(PF3)3* + PF3*", "times": "2", "rev-vdW-DF2": [-2.18, 0.16, 11.4, 11.7, 11.9], "r²SCAN+rVV10": [-2.22, 0.23, 10.7, 11.1, 11.4], "optB88-vdW": [-2.11, 0.16, 11.4, 11.7, 11.9], "RPBE": [-2.24, 0.25, 10.4, 10.9, 11.2], "bonds_at_the_saddle": "Ru–P 2.96 Å", "log10_prefactor": 13.1}, {"step": "RuH2(PF3)3* → RuH(PF3)3* + H*", "times": "2", "rev-vdW-DF2": [-0.28, 0.36, 9.7, 10.3, 10.8], "r²SCAN+rVV10": [-0.41, 0.3, 10.3, 10.8, 11.2], "optB88-vdW": [-0.23, 0.41, 9.1, 9.9, 10.4], "RPBE": [-0.09, 0.48, 8.3, 9.2, 9.8], "bonds_at_the_saddle": "Ru–H 2.24 Å", "log10_prefactor": 13.4}, {"step": "RuH(PF3)3* → RuH(PF3)2* + PF3*", "times": "2", "rev-vdW-DF2": [-0.08, 0.85, 3.4, 5.0, 6.1], "r²SCAN+rVV10": [-0.06, 0.99, 1.9, 3.7, 5.0], "optB88-vdW": [-0.04, 0.82, 3.7, 5.3, 6.3], "RPBE": [-0.16, 0.93, 2.6, 4.3, 5.5], "bonds_at_the_saddle": "Ru–P 2.47 Å", "log10_prefactor": 12.5}, {"step": "RuH(PF3)2* → Ru(PF3)2* + H*", "times": "2", "rev-vdW-DF2": [0.27, 0.59, 7.4, 8.4, 9.2], "r²SCAN+rVV10": [0.31, 0.66, 6.6, 7.8, 8.6], "optB88-vdW": [0.25, 7.2, 8.3, 9.0], "RPBE": [0.31, 0.62, 7.1, 8.2, 8.9], "bonds_at_the_saddle": "Ru–H 2.87 Å", "log10_prefactor": 13.6}, {"step": "PF3* → PF3(g)", "times": "4", "rev-vdW-DF2": [1.55, 1.55, 1.0, 3.7, 5.5], "r²SCAN+rVV10": [1.89, 1.89, -2.5, 0.8, 3.1], "optB88-vdW": [1.53, 1.53, 1.3, 3.9, 5.7], "RPBE": [0.98, 0.98, 7.2, 8.8, 9.9], "log10_prefactor": 17.4}, {"step": "2 H* → H2*", "times": "2", "rev-vdW-DF2": [0.1, 0.2, 10.9, 11.2, 11.5], "r²SCAN+rVV10": [0.07, 0.17, 11.2, 11.5, 11.7], "optB88-vdW": [0.12, 0.24, 10.4, 10.8, 11.2], "RPBE": [0.05, 0.16, 11.3, 11.6, 11.8], "bonds_at_the_saddle": "H–H 1.32 Å", "log10_prefactor": 12.9}, {"step": "H2* → H2(g)", "times": "2", "rev-vdW-DF2": [0.35, 0.35, 11.5, 12.1, 12.4], "r²SCAN+rVV10": [0.48, 0.48, 10.1, 10.9, 11.4], "optB88-vdW": [0.26, 0.26, 12.5, 12.8, 13.1], "RPBE": [0.13, 0.13, 13.0, 13.1, 13.1], "log10_prefactor": 15.1}]}, {"dose": "SiH2Cl2", "sum": "2 Ru(PF3)2* + 9 SiH2Cl2(g) → Ru2Si3(s) + 6 SiHCl3(g) + 4 PF3(g) + 6 H2(g)", "steps": [{"step": "SiH2Cl2(g) → SiH2Cl2*", "times": "9", "rev-vdW-DF2": [-1.69, 0.0, 4.9, 4.9, 4.8], "r²SCAN+rVV10": [-1.89, 0.0, 4.9, 4.9, 4.8], "optB88-vdW": [-1.51, 0.0, 4.9, 4.9, 4.8], "RPBE": [-0.79, 0.0, 4.9, 4.9, 4.8]}, {"step": "SiH2Cl2* → SiHCl2* + H*, with no saddle by assumption", "times": "9", "note": "Many starts of SiH2Cl2* fell apart as they relaxed on the learned potential PET-MAD, so the simulation lets it split and rejoin with no saddle, beside any path that has one. DFT didn't test that.", "reaction_energy_eV": {"rev-vdW-DF2": -0.05, "r²SCAN+rVV10": 0.0, "optB88-vdW": -0.08, "RPBE": -0.04}}, {"step": "SiHCl2* → SiCl2* + H*", "times": "9", "rev-vdW-DF2": [0.14, 0.44, 9.5, 10.2, 10.8], "r²SCAN+rVV10": [0.21, 0.55, 8.3, 9.2, 9.9], "optB88-vdW": [0.14, 0.46, 9.2, 10.0, 10.6], "RPBE": [0.17, 0.5, 8.9, 9.8, 10.4], "bonds_at_the_saddle": "Si–H 3.47 Å", "log10_prefactor": 14.1}, {"step": "SiCl2* → SiCl* + Cl*", "times": "3", "rev-vdW-DF2": [0.42, 0.55, 6.7, 7.8, 8.5], "r²SCAN+rVV10": [0.42, 0.59, 6.4, 7.5, 8.2], "optB88-vdW": [0.49, 0.58, 6.4, 7.5, 8.2], "RPBE": [0.52, 0.65, 5.6, 6.9, 7.7], "bonds_at_the_saddle": "Si–Cl 2.58 Å", "log10_prefactor": 12.6}, {"step": "SiCl* → Cl* + Si*", "times": "3", "rev-vdW-DF2": [0.71, 0.82, 3.9, 5.4, 6.5], "r²SCAN+rVV10": [0.86, 0.99, 2.1, 4.0, 5.2], "optB88-vdW": [0.72, 0.79, 4.2, 5.7, 6.7], "RPBE": [1.0, 1.05, 1.4, 3.4, 4.7], "bonds_at_the_saddle": "Si–Cl 2.49 Å", "log10_prefactor": 12.6}, {"step": "SiCl2* + Cl* → SiCl3*", "times": "6", "rev-vdW-DF2": [-0.38, 0.42, 7.9, 8.7, 9.3], "r²SCAN+rVV10": [-0.47, 0.43, 7.9, 8.7, 9.2], "optB88-vdW": [-0.44, 0.36, 8.6, 9.3, 9.7], "RPBE": [-0.43, 0.38, 8.4, 9.1, 9.6], "bonds_at_the_saddle": "Si–Cl 4.38 Å", "log10_prefactor": 12.4}, {"step": "Ru(PF3)2* + H* → RuH(PF3)2*", "times": "2", "rev-vdW-DF2": [-0.27, 0.32, 9.7, 10.2, 10.6], "r²SCAN+rVV10": [-0.31, 0.35, 9.4, 9.9, 10.4], "optB88-vdW": [-0.25, 0.35, 9.3, 9.9, 10.3], "RPBE": [-0.31, 0.31, 9.8, 10.3, 10.7], "bonds_at_the_saddle": "Ru–H 2.87 Å", "log10_prefactor": 13.0}, {"step": "RuH(PF3)2* → RuH(PF3)* + PF3*", "times": "2", "rev-vdW-DF2": [0.09, 0.99, 2.3, 4.1, 5.4], "r²SCAN+rVV10": [0.11, 1.15, 0.6, 2.7, 4.2], "optB88-vdW": [0.11, 0.97, 2.6, 4.4, 5.6], "RPBE": [0.09, 1.17, 0.4, 2.6, 4.1], "bonds_at_the_saddle": "Ru–P 2.47 Å", "log10_prefactor": 12.9}, {"step": "PF3* → PF3(g)", "times": "4", "values": "as above"}, {"step": "RuH(PF3)* + H* → RuH2(PF3)*", "times": "2", "rev-vdW-DF2": [-0.2, 0.31, 9.8, 10.3, 10.6], "r²SCAN+rVV10": [-0.23, 0.36, 9.3, 9.8, 10.3], "optB88-vdW": [-0.19, 0.33, 9.6, 10.1, 10.5], "RPBE": [-0.24, 0.34, 9.4, 10.0, 10.4], "bonds_at_the_saddle": "Ru–H 2.10 Å", "log10_prefactor": 13.0}, {"step": "RuH2(PF3)* → RuH2* + PF3*", "times": "2", "note": "Its lowest proposed path had no saddle. Any further barrier is the height of a pose on that path over the lowest one.", "rev-vdW-DF2": [0.16, 6.7, 8.0, 8.8], "r²SCAN+rVV10": [0.2, 0.63, 6.5, 7.8, 8.7], "optB88-vdW": [0.18, 0.6, 6.8, 8.1, 8.9], "RPBE": [0.29, 0.78, 4.9, 6.5, 7.6], "log10_prefactor": 13.3}, {"step": "RuH2* → RuH* + H*", "times": "2", "rev-vdW-DF2": [0.4, 0.51, 8.0, 8.9, 9.5], "r²SCAN+rVV10": [0.43, 0.55, 7.6, 8.6, 9.3], "optB88-vdW": [0.39, 0.51, 8.0, 8.9, 9.5], "RPBE": [0.38, 0.51, 7.9, 8.9, 9.5], "bonds_at_the_saddle": "Ru–H 2.45 Å", "log10_prefactor": 13.4}, {"step": "RuH* → Ru* + H*", "times": "2", "rev-vdW-DF2": [0.25, 0.46, 8.7, 9.4, 10.0], "r²SCAN+rVV10": [0.07, 0.35, 9.9, 10.5, 10.9], "optB88-vdW": [0.24, 0.47, 8.6, 9.4, 10.0], "RPBE": [0.23, 0.47, 8.6, 9.4, 9.9], "bonds_at_the_saddle": "Ru–H 2.03 Å", "log10_prefactor": 13.5}, {"step": "SiCl3* + H* → SiHCl3*, with no saddle by assumption", "times": "6", "note": "Many starts of SiHCl3* fell apart as they relaxed on the learned potential PET-MAD, so the simulation lets it split and rejoin with no saddle, beside any path that has one. DFT didn't test that.", "reaction_energy_eV": {"rev-vdW-DF2": 1.3, "r²SCAN+rVV10": 1.28, "optB88-vdW": 1.22, "RPBE": 1.13}}, {"step": "SiHCl3* → SiHCl3(g)", "times": "6", "rev-vdW-DF2": [0.39, 0.39, 12.4, 13.0, 13.1], "r²SCAN+rVV10": [0.52, 0.52, 11.0, 11.8, 12.3], "optB88-vdW": [0.43, 0.43, 12.1, 12.7, 13.0], "RPBE": [-0.53, 0.0, 13.0, 13.1, 13.1], "log10_prefactor": 16.4}, {"step": "2 H* → H2*", "times": "6", "values": "as above"}, {"step": "H2* → H2(g)", "times": "6", "values": "as above"}, {"step": "Ru* → Ru(s)", "times": "2", "reaction_energy_eV": {"rev-vdW-DF2": -1.86, "r²SCAN+rVV10": -1.65, "optB88-vdW": -1.77, "RPBE": -1.63}}, {"step": "2/3 Ru(s) + Si* → 1/3 Ru2Si3(s)", "times": "3", "reaction_energy_eV": {"rev-vdW-DF2": -1.12, "r²SCAN+rVV10": -1.31, "optB88-vdW": -1.09, "RPBE": -1.26}}]}]}, "competing_reactions": {"fastest_steps_of_each_reactant_and_ligand": {"RuH2(PF3)4*": [{"step": "RuH2(PF3)4* → RuH2(PF3)3* + PF3*", "values": "as above"}, {"step": "RuH2(PF3)4* → RuH2(PF3)4(g)", "rev-vdW-DF2": [0.84, 0.84, 10.0, 11.5, 12.5], "r²SCAN+rVV10": [1.14, 1.14, 6.7, 8.8, 10.2], "optB88-vdW": [0.97, 0.97, 8.6, 10.3, 11.5], "RPBE": [-0.96, 0.0, 13.0, 13.1, 13.1], "log10_prefactor": 18.8}, {"step": "RuH2(PF3)4* → RuH(PF3)4* + H*", "rev-vdW-DF2": [-0.16, 0.25, 10.2, 10.6, 11.0], "r²SCAN+rVV10": [-0.18, 0.26, 10.0, 10.5, 10.9], "optB88-vdW": [-0.15, 0.28, 9.8, 10.4, 10.7], "RPBE": [-0.06, 0.34, 9.1, 9.8, 10.2], "bonds_at_the_saddle": "Ru–H 2.68 Å", "log10_prefactor": 12.8}], "SiH2Cl2*": [{"step": "SiH2Cl2* → SiHCl2* + H*, with no saddle by assumption", "values": "as above"}, {"step": "SiH2Cl2* → SiHCl2* + H*", "rev-vdW-DF2": [-0.05, 0.29, 10.8, 11.3, 11.6], "r²SCAN+rVV10": [0.0, 0.39, 9.8, 10.4, 10.9], "optB88-vdW": [-0.08, 0.28, 10.8, 11.3, 11.7], "RPBE": [-0.04, 0.33, 10.4, 10.9, 11.3], "bonds_at_the_saddle": "Si–H 3.25 Å", "log10_prefactor": 13.8}, {"step": "SiH2Cl2* → SiH2Cl* + Cl*", "rev-vdW-DF2": [0.29, 0.94, 2.9, 4.7, 5.9], "r²SCAN+rVV10": [0.38, 1.03, 1.9, 3.8, 5.2], "optB88-vdW": [0.24, 0.88, 3.5, 5.2, 6.3], "RPBE": [0.38, 1.0, 2.2, 4.1, 5.4], "bonds_at_the_saddle": "Si–Cl 2.88 Å", "log10_prefactor": 12.9}, {"step": "SiH2Cl2* → SiH2Cl2(g)", "rev-vdW-DF2": [1.69, 1.69, -1.0, 2.0, 4.2], "r²SCAN+rVV10": [1.89, 1.89, -3.2, 0.2, 2.6], "optB88-vdW": [1.51, 1.51, 0.8, 3.6, 5.5], "RPBE": [0.79, 0.79, 8.6, 10.0, 10.9], "log10_prefactor": 16.9}], "PF3*": [{"step": "PF3* → PF3(g)", "values": "as above"}, {"step": "PF3* → PF2* + F*", "rev-vdW-DF2": [0.01, 1.15, 0.7, 2.8, 4.3], "r²SCAN+rVV10": [0.16, 1.37, -1.5, 1.0, 2.7], "optB88-vdW": [-0.08, 1.08, 1.5, 3.5, 4.9], "RPBE": [0.04, 1.24, -0.2, 2.1, 3.7], "log10_prefactor": 13.0}]}, "the_precursor_alone": {"about": "One dose and purge of the precursor on the clean face at 400 °C, in rev-vdW-DF2's simulation.", "gases_given_off_less_taken_up_per_nm2": {"PF3(g)": 390, "RuH2(PF3)4(g)": -99, "H2(g)": 98, "SiHF3(g)": 2.1, "SiF4(g)": 2.1, "SiF2(g)": 0.015}, "left_on_each_nm2": {"P*": 4.8}, "one_of_its_routes": "RuH2(PF3)4(g) → Ru(s) + 4 PF3(g) + H2(g)", "steps": [{"step": "RuH2(PF3)4(g) → RuH2(PF3)4*", "values": "as above"}, {"step": "RuH2(PF3)4* → RuH2(PF3)3* + PF3*", "values": "as above"}, {"step": "RuH2(PF3)3* → RuH(PF3)3* + H*", "values": "as above"}, {"step": "RuH(PF3)3* → Ru(PF3)3* + H*", "rev-vdW-DF2": [0.12, 3.3, 5.2, 6.5], "r²SCAN+rVV10": [0.11, 1.09, 3.0, 4.9, 6.3], "optB88-vdW": [0.12, 1.08, 3.1, 5.0, 6.4], "RPBE": [0.11, 1.0, 4.0, 5.7, 7.0], "bonds_at_the_saddle": "Ru–H 4.34 Å", "log10_prefactor": 14.5}, {"step": "Ru(PF3)3* → Ru(PF3)2* + PF3*", "rev-vdW-DF2": [0.07, 0.92, 2.8, 4.5, 5.7], "r²SCAN+rVV10": [0.14, 1.13, 0.6, 2.7, 4.1], "optB88-vdW": [0.09, 0.87, 3.3, 4.9, 6.1], "RPBE": [0.04, 1.04, 1.5, 3.4, 4.8], "bonds_at_the_saddle": "Ru–P 2.49 Å", "log10_prefactor": 12.6}, {"step": "Ru(PF3)2* → Ru(PF3)* + PF3*", "rev-vdW-DF2": [0.31, -0.7, 1.7, 3.3], "r²SCAN+rVV10": [0.34, 1.45, -2.7, 0.0, 1.9], "optB88-vdW": [0.34, 1.25, -0.4, 1.9, 3.5], "RPBE": [0.26, 1.26, -0.6, 1.8, 3.4], "bonds_at_the_saddle": "Ru–F 3.44 Å", "log10_prefactor": 12.8}, {"step": "Ru(PF3)* → Ru* + PF3*", "rev-vdW-DF2": [0.12, 1.0, 1.3, 3.2, 4.5], "r²SCAN+rVV10": [-0.06, 0.88, 2.6, 4.2, 5.4], "optB88-vdW": [0.14, 0.91, 2.2, 3.9, 5.1], "RPBE": [0.18, 1.32, -2.2, 0.3, 2.0], "bonds_at_the_saddle": "Ru–P 3.15 Å", "log10_prefactor": 11.9}, {"step": "PF3* → PF3(g)", "times": "4", "values": "as above"}, {"step": "2 H* → H2*", "values": "as above"}, {"step": "H2* → H2(g)", "values": "as above"}, {"step": "Ru* → Ru(s)", "values": "as above"}]}, "by_thermodynamics": {"about": "Each reactant's most favourable overall reaction by itself or with the film, whatever its rate, among the calculated solids and this network's gases, by rev-vdW-DF2's free energy at 300 °C.", "RuH2(PF3)4": {"reaction": "3 RuSi(s) + RuH2(PF3)4(g) → 4 RuP(s) + 3 SiF4(g) + H2(g)", "electronic energy, and free energy at 200, 300 and 400 °C with each gas at 1 bar, in eV": {"rev-vdW-DF2": [-8.79, -10.88, -11.28, -11.67], "r²SCAN+rVV10": [-8.93, -11.02, -11.42, -11.82], "optB88-vdW": [-9.21, -11.3, -11.7, -12.09], "RPBE": [-8.19, -10.28, -10.68, -11.07]}, "agreement": "The functionals agree on the sign at 300 °C, where they differ by up to 1.02 eV, or 9% of its mean size."}, "SiH2Cl2": {"reaction": "RuSi(s) + SiH2Cl2(g) → 1/2 Ru2Si3(s) + 1/2 SiCl4(g) + H2(g)", "electronic energy, and free energy at 200, 300 and 400 °C with each gas at 1 bar, in eV": {"rev-vdW-DF2": [-0.4, -0.57, -0.59, -0.62], "r²SCAN+rVV10": [-0.33, -0.5, -0.53, -0.56], "optB88-vdW": [-0.39, -0.56, -0.59, -0.62], "RPBE": [-0.23, -0.4, -0.43, -0.46]}, "agreement": "The functionals agree on the sign at 300 °C, where they differ by up to 0.16 eV, or 30% of its mean size."}}, "decomposition_in_the_gas": {"method": "Single points in Gaussian bases in our DFT code, on PBE0-D3(BJ) structures, for the single steps that a search with the learned potential OrbMol-v2 found likeliest. Saddles have transition-state theory's rates, and bonds that break without one a ceiling, from rejoining at every collision. The rates are for 10 Pa of the vapour in 100 Pa of N2, and are forward ones alone, so less is lost where the products rejoin. Surfaces, chains and routes of several steps aren't counted, and can be far faster. Against 5 measured rates of silanes' and aluminium alkyls' eliminations at high pressure, the rates were off by a mean factor of 18.1 in ωB97M-V, 19.8 in PBE0-D3(BJ) and 86.0 in r²SCAN-D4. As free-energy barriers, in ωB97M-V, 8 differences between them of over 0.2 eV (0.68 on average) were 29% off, and 100% had the right sign. So ωB97M-V missed our pass mark (tenfold, with differences under 50% off and 85% right in sign). No transition metal's rate was checked, nor the slowing at low pressure. These rates aren't in the simulation.", "RuH2(PF3)4": {"fastest_at_400_°C": "RuH2(PF3)4 → RuH2(PF3)3 + PF3", "log10 of a ceiling on the calculated channels' forward rate per second at 200, 300 and 400 °C": {"ωB97M-V": [-0.7, 2.8, 5.2], "PBE0-D3(BJ)": [-0.5, 2.6, 4.9], "r²SCAN-D4": [-0.1, 2.9, 5.0], "ωB97M(2)": [-1.4, 1.9, 4.3], "CCSD(T)": [-1.1, 2.2, 4.7]}}, "SiH2Cl2": {"fastest_at_400_°C": "SiH2Cl2 → SiHCl + HCl", "log10 of the calculated channels' forward rate per second at 200, 300 and 400 °C": {"ωB97M-V": [-18.9, -13.3, -9.4], "PBE0-D3(BJ)": [-17.4, -12.1, -8.4], "r²SCAN-D4": [-18.2, -12.7, -8.9], "ωB97M(2)": [-19.7, -14.0, -10.0], "CCSD(T)": [-19.3, -13.6, -9.7]}}}}, "simulated_growth": {"about": "Simulated every 25 °C. Growth is the metal's atoms a nm² in the last cycle, and counts from 0.15. It's unlimited, as in chemical vapour deposition, if it's over 30 or if a dose of the precursor by itself still deposits over a quarter as much after 200 to 1,900 s of it, on the shared steps, which lack any traps or routes that this cycle's add. That deposit may then still be changing, by tenfold or more. What one reactant deposits otherwise is named at about that share, and etching is a net loss of the metal. Such rates assume an endless supply of gas. Self-limited growth needn't be saturated, since the cycle may clear the residues that stop a reactant by itself. A window is where growth is self-limited, the metal's share of the deposit is within 9 at.% of the film's, the precursor doesn't go on depositing with its residues, and no foreign solid is named. One is named only if it's favoured at the end of every dose (in unlimited growth, of the precursor's), among the elements and the incomplete set of compounds, nearly all binary, that were calculated. The face also has to hold over one atom a nm² of each of its foreign elements, even if only in whole ligands, so a solid may be favoured within a window too. Of several, the one that gains most for each of its atoms is named, though another may be more stable. Where the cycles swing, and no solid passes that test in all of them, one that passes it in over half of them is named. Wherever growth passed those tests as self-limited, up to five cycles were also run with the precursor's dose 100 times as long, and likewise with that of any co-reactant with Al or Zn. The precursor's part of a deposit is its metal, and that co-reactant's is all the rest. Unless that part was then under 4.5 atoms a nm², or under 7.5 times the usual growth, whole runs followed with the dose 10 and 100 times as long, and one that swings gives its mean. A rise from one length to the next is steep if each usual dose's length adds over 0.15 atoms a nm², and over a quarter of the usual growth. Growth doesn't count as self-limited where that part passes 45 atoms a nm² (80 for the precursor on a metal, with a co-reactant of Si or B, or with one of Al or Zn where the precursor alone deposits under 0.15) with or after a steep rise, even if it then levels off. Where the hundredfold dose gave under 45, but over 13.5 and over 22.5 times the usual growth, a dose 1,000 times as long was run too, which counts only if its own rise is steep. All those runs start from the clean face, which a longer dose can poison sooner, so a rise can be missed. The amounts are given up to 400 °C, and not for the further runs. All four functionals put every checked deposition from a halide, a carbonyl or RuO4 too far uphill, by about half of its enthalpy's mean size, so a lack of growth, or etching, may be false even where they agree.", "doubt": "Any metal from the precursor by itself grows at this compound face's rates, though it would soon cover the face, so such growth may be false. Growth counts as self-limited at 575 °C in rev-vdW-DF2, though it's unlimited at a lower temperature. Only thresholds tell the two apart, so it may still rise in step with the dose.", "rev-vdW-DF2": {"°C": [100, 150, 200, 250, 300, 350, 400], "Ru in a cycle": [0.28, 0.28], "Si in a cycle": [0.41], "Ru from the precursor alone": [0, 0.11, 0.11], "the same if its residues can form solids": [0, 1.2, 4.0, 11, 20], "still_changing_in_the_last_cycle": "125 to 650 °C", "at_75_°C_where_the_cycles_give_no_growth": {"most_limiting_step": "RuH(PF3)2* → RuH(PF3)* + PF3*, in the dose and purge of SiH2Cl2. Its barrier on the bare face is 0.99 eV. Made ten times faster both ways, it raises the growth a few cycles later from 0.067 to 0.21, the most of 19 tried that pile up no residue. Over the last 20 of 200 more cycles the mean growth is 0.21 with that haste, and 0.067 without."}}, "r²SCAN+rVV10": {"°C": [100, 150, 200, 250, 300, 350, 400], "Ru in a cycle": [0, 0.62], "Si in a cycle": [0.0053, 0.93, 1.5], "Ru from the precursor alone": [0, 0, 0.91], "the same if its residues can form solids": [0, 0], "still_changing_in_the_last_cycle": "200 to 650 °C", "at_150_°C_where_the_cycles_give_no_growth": {"most_limiting_step": "RuH(PF3)2* → RuH(PF3)* + PF3*, in the dose and purge of SiH2Cl2. Its barrier on the bare face is 1.15 eV. Made ten times faster both ways, it raises the growth a few cycles later from 0.05 to 0.16, the most of 23 tried that pile up no residue. Over the last 20 of 200 more cycles the mean growth is 0.16 with that haste, and 0.051 without."}}, "optB88-vdW": {"°C": [100, 150, 200, 250, 300, 350, 400], "Ru in a cycle": [0.44], "Si in a cycle": [0.65, 0.66], "Ru from the precursor alone": [0], "the same if its residues can form solids": [0, 0.44, 1.5, 4.5, 13], "still_changing_in_the_last_cycle": "125 to 650 °C", "at_75_°C_where_the_cycles_give_no_growth": {"most_limiting_step": "RuH(PF3)2* → RuH(PF3)* + PF3*, in the dose and purge of SiH2Cl2. Its barrier on the bare face is 0.97 eV. Made ten times faster both ways, it raises the growth a few cycles later from 0.064 to 0.22, the most of 20 tried that pile up no residue. Over the last 20 of 200 more cycles the mean growth is 0.22 with that haste, and 0.065 without."}}, "RPBE": {"outcomes": {"50 to 650 °C": "no growth of RuSi"}, "°C": [100, 150, 200, 250, 300, 350, 400], "Ru in a cycle": [0, 0, 0, 0, 0, 0, 0], "Si in a cycle": [0, 0, 0, 0, 0, 0, 0], "Ru from the precursor alone": [0, 0, 0, 0, 0, 0, 0], "at_400_°C_where_the_cycles_give_no_growth": {"left_on_each_nm2": {"Si*": 6.1}}}, "rev-vdW-DF2, if every adsorbate crowds every other": {"50 to 250 °C": "no growth of RuSi", "275 °C": "no growth of RuSi; the precursor by itself deposits more if its residues can form Ru2P", "325 to 400 °C": "unlimited growth, off the film's composition, with solid RuP favoured; a dose converts or removes nearly all of the main solid within reach, so the amounts may depend on that assumed depth", "425 to 500 °C": "unlimited growth, off the film's composition, with solid RuP favoured; a dose converts or removes nearly all of the main solid within reach, so the amounts may depend on that assumed depth; the precursor by itself deposits more if its residues can form Ru2P", "525 °C": "self-limited growth, off the film's composition; a dose converts or removes nearly all of the main solid within reach, so the amounts may depend on that assumed depth; the precursor by itself deposits more if its residues can form Ru2P", "550 °C": "no growth of RuSi; the precursor by itself deposits more if its residues can form Ru2P", "575 to 650 °C": "no growth of RuSi, with solid SiP favoured; the precursor by itself deposits more if its residues can form Ru2P"}}, "one_simulated_cycle": {"about": "Cycle 100 of rev-vdW-DF2's simulation at 125 °C, on each nm². Only the largest amounts are given.", "doses": [{"dose": "RuH2(PF3)4", "gases_given_off_less_taken_up": {"RuH2(PF3)4(g)": -0.54, "H2(g)": 0.52, "SiHCl3(g)": 0.036}, "left_after_its_purge": {"Si*": 5.0, "P*": 4.9, "Ru(PF3)2*": 0.56}, "change_in_solids": {}}, {"dose": "SiH2Cl2", "gases_given_off_less_taken_up": {"SiH2Cl2(g)": -19000, "H2(g)": 19000, "SiCl2(g)": 19000, "SiHCl3(g)": 1.7, "SiH3Cl(g)": 0.1, "SiH2F2(g)": 0.017}, "left_after_its_purge": {"P*": 4.9, "Si*": 4.8, "SiCl*": 2.8, "SiCl2*": 0.9, "SiCl3*": 0.1}, "change_in_solids": {"Ru2Si3(s)": 0.27}}], "atoms_still_piling_up_in_each_cycle": {"P": 0.0094, "Si": 0.0076}}, "simulated_window_up_to_400_°C": {"rev-vdW-DF2": "none", "r²SCAN+rVV10": "none", "optB88-vdW": "none", "RPBE": "none", "agreement": "No functional has one.", "rev-vdW-DF2, if every adsorbate crowds every other": "none", "rev-vdW-DF2, if a metal atom can join or leave the film with one halogen, as at a kink": "none", "self-limited growth, without the window's other conditions": {"rev-vdW-DF2": "100 to 125 °C", "r²SCAN+rVV10": "175 to 200 °C", "optB88-vdW": "100 to 125 °C", "RPBE": "none"}}}